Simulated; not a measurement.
{"formula": "Sr10Mg5W3Mo2O30", "space_group": "I4/m", "property": "elastic stiffness", "method": {"name": "r²SCAN, from the stresses under small strains with the atoms relaxed, at 0 K", "program": "dft", "known_error": "In our tests of r²SCAN on semiconductors and insulators without moments, the bulk modulus was typically 6% from the measured one (167 crystals), and the shear modulus 4%, mostly too high (57)."}, "notes": ["The values leave out spin–orbit coupling.", "The remaining notes are on the crystal's structure and ground state.", "The gap in r²SCAN is typically 20 to 30% too narrow, by our tests."], "caution": "Some of these results are doubtful; see the notes after them.", "values": {"bulk_modulus_GPa": null, "shear_modulus_GPa": null, "young_modulus_GPa": null, "poisson_ratio": null, "elastically_stable": null, "elastic_constants_GPa": null, "density_g_per_cm3": 5.98}, "structure": {"cell": {"a": 5.566, "c": 39.827}, "sites": [["Sr", "4d", 0, 0.5, 0.25], ["Sr", "8g", 0, 0.5, 0.0501], ["Sr", "8g", 0, 0.5, 0.1504], ["Mg", "2a", 0, 0, 0], ["Mg", "4e", 0, 0, 0.2001], ["Mg", "4e", 0, 0, 0.3999], ["W", "2b", 0, 0, 0.5], ["W", "4e", 0, 0, 0.1001], ["Mo", "4e", 0, 0, 0.2999], ["O", "4e", 0, 0, 0.0519], ["O", "4e", 0, 0, 0.1484], ["O", "4e", 0, 0, 0.2518], ["O", "4e", 0, 0, 0.348], ["O", "4e", 0, 0, 0.4518], ["O", "8h", 0.2235, 0.2947, 0], ["O", "16i", 0.2049, 0.7232, 0.1001], ["O", "16i", 0.2061, 0.7247, 0.2999]], "relaxed_in": "r²SCAN", "starting_structure": "a calculated one from the Materials Project"}, "ground_state": {"method": "r²SCAN", "program": "dft", "energy_above_hull_meV_per_atom": 0, "magnetic_order": "none"}, "notes_on_the_results": {"notes": ["Two cells with opposite strains lie on average 0.07 meV per atom lower than they would if their stress were linear in the strain, so the stresses give no reliable elastic constants. That happens where the structure is a shallow saddle at 0 K, so that a small strain of either sign tips its atoms off their places.", "A linear fit to the stresses all the same gives, in GPa, C₁₁ = 240, C₁₂ = 66.9, C₁₃ = 105, C₃₃ = 254, C₄₄ = 66.9, C₆₆ = 82.4, C₁₆ = −0.6 (atoms relaxed under strains of about 1%, x along a and y in the plane of a and b). Hill's mean of those gives a bulk modulus of 142 GPa and a shear modulus of 73.1 GPa. These numbers may be far off, and don't count as results.", "The remaining notes are on the crystal's structure and ground state.", "The crystal's relaxation began in space group P-1 with 50 atoms in the primitive cell, and ended within 0.03 Å of the higher symmetry of space group I4/m."]}, "run_times": {"this_property": ["r²SCAN relaxation in a fixed cell for the elastic constants, 13 runs (50 atoms, 48 k-points): from 33 s (1 step) to 2.5 min (10 steps) on 16 vCPUs, summing to 18 min."]}}